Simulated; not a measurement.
{"series": "Al(CH3CH(CH3)O)(N(CH3)2)* → Al(CH3CH(CH3)O)* + N(CH3)2*, on the clean faces of conductors", "what_changes": "the face", "about": "These values are gathered from the members' own records, and the series may have further members that aren't given here. A pair of members is compared in the methods that have both. The methods disagree on it if two put it in opposite orders, each by more than any stated margin, and it's otherwise too close to tell if one is within that margin. Signs are counted likewise. A percentage is null where the mean size is within the margin. Agreement between methods doesn't show that they're right.", "quantities": [{"quantity": "the reaction's energy, in eV", "methods_and_checks": ["Plane-wave PAW DFT. rev-vdW-DF2 made the structures and vibrations, from starts that learned potentials proposed, and r²SCAN+rVV10, optB88-vdW and RPBE are single points on those structures. optB88-vdW is close kin to rev-vdW-DF2, so their agreement shows little, and RPBE has no dispersion, so it binds large fragments too weakly. A star marks what is adsorbed. Each fragment is alone in its cell on a clean face, where a film that grows is crowded and rough. Energies are electronic, with no zero-point energy unless they say so. Against 9 binding energies of H, O and small molecules on Ru, Rh and Ir, derived from measurements, the mean absolute error was 0.33 eV (29% of the mean size) in rev-vdW-DF2, 0.49 (43%) in r²SCAN+rVV10, 0.33 (29%) in optB88-vdW and 0.29 (25%) in RPBE. In rev-vdW-DF2, all of them were too strong. RPBE's error is mostly that of NH₃ and two alkanes, which it binds too weakly or not at all. In rev-vdW-DF2, 7 differences between them of over 0.2 eV (0.61 on average) were 25% off, and 100% had the right sign. So rev-vdW-DF2 missed our pass mark (0.2 eV and 25%, with differences under 50% off and 85% right in sign). Trends between faces are barely tested. No measured case had a halogen, a precursor or a large ligand, or was on Mo or a compound. In all 26 whole reactions that were checked against tabulated enthalpies (of metal halides, carbonyls and RuO₄), all four methods put the way from the gaseous precursor to the film too far uphill, by a mean 1.6 to 1.9 eV a molecule (47% to 57% of the mean size). Their spread doesn't show this error, and how it's shared among the steps is unknown."], "members": [{"member": "Al₃Ti(110)", "rev-vdW-DF2": 0.58, "r²SCAN+rVV10": 0.59, "optB88-vdW": 0.59, "RPBE": 0.38}, {"member": "γ-TiAl(110)", "rev-vdW-DF2": 0.58, "r²SCAN+rVV10": 0.64, "optB88-vdW": 0.6, "RPBE": 0.44}], "agreement": {"margin": 0.05, "all methods but RPBE": {"on_each_member's_sign": {"agree": 2, "disagree": 0}, "on_each_pair's_order": {"agree": 0, "disagree": 0, "too_close_to_tell": 1}}, "all methods": {"on_each_member's_sign": {"agree": 2, "disagree": 0}, "on_each_pair's_order": {"agree": 0, "disagree": 0, "too_close_to_tell": 1}}, "r²SCAN+rVV10 against rev-vdW-DF2": {"on_each_member's_sign": {"agree": 2, "disagree": 0}, "on_each_pair's_order": {"agree": 0, "disagree": 0, "too_close_to_tell": 1}, "mean_difference": 0.035, "mean_absolute_difference_as_percent_of_the_mean_size": 6.0, "mean_absolute_difference_in_changes_between_members_as_percent_of_their_mean_size": null}, "optB88-vdW against rev-vdW-DF2": {"on_each_member's_sign": {"agree": 2, "disagree": 0}, "on_each_pair's_order": {"agree": 0, "disagree": 0, "too_close_to_tell": 1}, "mean_difference": 0.015, "mean_absolute_difference_as_percent_of_the_mean_size": 2.6, "mean_absolute_difference_in_changes_between_members_as_percent_of_their_mean_size": null}, "RPBE against rev-vdW-DF2": {"on_each_member's_sign": {"agree": 2, "disagree": 0}, "on_each_pair's_order": {"agree": 0, "disagree": 0, "too_close_to_tell": 1}, "mean_difference": -0.17, "mean_absolute_difference_as_percent_of_the_mean_size": 29.3, "mean_absolute_difference_in_changes_between_members_as_percent_of_their_mean_size": null}}}, {"quantity": "the barrier, as the rise from the reactants to the highest of them, the top and the products, in eV", "methods_and_checks": ["Plane-wave PAW DFT. rev-vdW-DF2 made the structures and vibrations, from starts that learned potentials proposed, and r²SCAN+rVV10, optB88-vdW and RPBE are single points on those structures. optB88-vdW is close kin to rev-vdW-DF2, so their agreement shows little, and RPBE has no dispersion, so it binds large fragments too weakly. A star marks what is adsorbed. Each fragment is alone in its cell on a clean face, where a film that grows is crowded and rough. Energies are electronic, with no zero-point energy unless they say so. Against 15 barriers of small molecules on Ru, Rh, Ir and NiAl, derived from measurements (three are those of functionals that match molecular beams, one of them RPBE), the mean absolute error was 0.41 eV (46% of the mean size) in rev-vdW-DF2, 0.50 (55%) in r²SCAN+rVV10, 0.35 (39%) in optB88-vdW and 0.16 (18%) in RPBE. On average rev-vdW-DF2 put the 7 from the gas 0.56 eV (77%) too low, the 5 splittings on the surface 0.29 eV (31%) too low and the 3 recombinations 0.28 eV (22%) too high. In rev-vdW-DF2, 29 differences between them of over 0.2 eV (0.87 on average) were 58% off, and 86% had the right sign. So rev-vdW-DF2 missed our pass mark (0.2 eV and 25%, with differences under 50% off and 85% right in sign). RPBE met it. Trends between faces are barely tested. No measured case had a halogen, a precursor or a large ligand, or was on Mo or a silicide. In all 26 whole reactions that were checked against tabulated enthalpies (of metal halides, carbonyls and RuO₄), all four methods put the way from the gaseous precursor to the film too far uphill, by a mean 1.6 to 1.9 eV a molecule (47% to 57% of the mean size). Their spread doesn't show this error, and how it's shared among the steps is unknown."], "members": [{"member": "Al₃Ti(110)", "rev-vdW-DF2": 1.12, "r²SCAN+rVV10": 1.19, "optB88-vdW": 1.11, "RPBE": 0.92}, {"member": "γ-TiAl(110)", "rev-vdW-DF2": 1.08, "r²SCAN+rVV10": 1.19, "optB88-vdW": 1.08, "RPBE": 0.84}], "agreement": {"margin": 0.05, "all methods but RPBE": {"on_each_member's_sign": {"agree": 2, "disagree": 0}, "on_each_pair's_order": {"agree": 0, "disagree": 0, "too_close_to_tell": 1}}, "all methods": {"on_each_member's_sign": {"agree": 2, "disagree": 0}, "on_each_pair's_order": {"agree": 0, "disagree": 0, "too_close_to_tell": 1}}, "r²SCAN+rVV10 against rev-vdW-DF2": {"on_each_member's_sign": {"agree": 2, "disagree": 0}, "on_each_pair's_order": {"agree": 0, "disagree": 0, "too_close_to_tell": 1}, "mean_difference": 0.09, "mean_absolute_difference_as_percent_of_the_mean_size": 8.2, "mean_absolute_difference_in_changes_between_members_as_percent_of_their_mean_size": null}, "optB88-vdW against rev-vdW-DF2": {"on_each_member's_sign": {"agree": 2, "disagree": 0}, "on_each_pair's_order": {"agree": 0, "disagree": 0, "too_close_to_tell": 1}, "mean_difference": -0.005, "mean_absolute_difference_as_percent_of_the_mean_size": 0.5, "mean_absolute_difference_in_changes_between_members_as_percent_of_their_mean_size": null}, "RPBE against rev-vdW-DF2": {"on_each_member's_sign": {"agree": 2, "disagree": 0}, "on_each_pair's_order": {"agree": 0, "disagree": 0, "too_close_to_tell": 1}, "mean_difference": -0.22, "mean_absolute_difference_as_percent_of_the_mean_size": 20.0, "mean_absolute_difference_in_changes_between_members_as_percent_of_their_mean_size": null}}}]}